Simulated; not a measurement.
{"formula": "Mn2FeAs2", "space_group": "Ibam", "property": "Bader charges", "method": {"name": "r²SCAN, with Bader's analysis of the density", "program": "our DFT code", "known_error": "In our tests on over 100 crystals, our DFT code's and VASP's mean charges of an element differed by 0.01 e in the median, and by about 0.3 e at most, in perchlorates, where our DFT code's match a calculation with all the electrons."}, "notes": ["A Bader charge is not an oxidation state: in a salt it's usually smaller, and in an alloy it also counts how the atoms share the space.", "Our own script averages the atoms' charges, and gives any maximum of the density on a bond between two like atoms of a non-metal or metalloid to those atoms.", "Electrons between the atoms, as in an electride, count as an atom's unless the density has a maximum there.", "The remaining notes are on the crystal's structure and ground state.", "r²SCAN puts the magnetic metals Cr, Fe and Co too low in energy beside many of their compounds, so one that has been made can seem unstable, most of all where that element is among its competing phases.", "r²SCAN can give a metal moments that are too large, or that the real one lacks, and can choose the wrong order.", "r²SCAN's large moments on Mn made several metals' volumes over 5% too large in our tests."], "caution": "The crystal's structure or ground state is in some doubt; see the notes after the results.", "structure": {"cell": {"a": 6.159, "b": 10.678, "c": 5.192}, "sites": [["Mn", "8j", 0.1732, 0.375, 0], ["Fe", "4a", 0, 0, 0.25], ["As", "8j", 0.2517, 0.1306, 0]], "relaxed_in": "r²SCAN", "starting_structure": "a calculated one from the Alexandria database"}, "values": {"mean_charges_e": {"Mn": 0.94, "Fe": 0.28, "As": -1.08}, "mean_basin_volumes_Å3": {"Mn": 12.7, "Fe": 12.2, "As": 23.8}}, "ground_state": {"method": "r²SCAN", "program": "our DFT code", "energy_above_hull_meV_per_atom": 44, "magnetic_order": "ferrimagnetic", "kind_of_order_is_decided_in_this_method": false}, "notes_on_the_results": {"notes": ["The remaining notes are on the crystal's structure and ground state.", "The magnetic order is undecided, since the lowest states are too close to rank with confidence."]}, "run_times": {"this_property": ["Our DFT code, r²SCAN single point with Bader charges (10 atoms, 576 k-points, spin-polarised): 51 s on 16 vCPUs (Intel Xeon)."]}}